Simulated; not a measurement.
{"material": "Nb₃Pb on GaN(000-1)", "family": "contacts to nitride semiconductors", "design": {"semiconductor": "GaN", "face": "(000-1)", "contact": "Nb3Pb"}, "name": "Nb₃Pb on GaN(000-1)", "semiconductor": "GaN", "semiconductor_face": "(000-1)", "contact": "Nb3Pb", "contact_structure": "relaxed from COD 1523834", "contact_space_group": "Pm-3n", "spin": "none, so any magnetic order is left out", "terminating_element": null, "segregated_element": null, "method": "Periodic cells of alternating semiconductor and contact, each with two interfaces and its own orientation of the contact, which takes the strain. The learned potential PET-MAD chose each cell's endings and arrangement. Our DFT code then relaxed all but the semiconductor's middle in r²SCAN (PAW, 480 eV). A barrier joins r²SCAN's Fermi level to the bulk's HSE06 band edges through the electrostatic potential in that middle, with spin–orbit coupling in the valence edge. It is the named face's, and the interface energy is the mean of that face's and the opposite one's. The interface energy is against the bulk semiconductor and the strained contact, whose strain energy is the learned potential's, at the chemical potentials given, which are in the middle of any range that is left free, and against the pure element for any added atoms. That with no reservoir has each cell at the potentials that favour it least, of those that the two crystals allow. A relaxation has settled once its forces are under 0.12 eV/Å and the next step promises under 0.03 eV, or once they are under 0.35 eV/Å and two steps have gained under 0.03 eV.", "check_against_measurements": {"summary": "This method failed its comparison with measurements on such contacts. Against published electron barriers of 13 contacts on GaN and AlN, it was 1.16 eV off (root mean square), though studies of n-type and p-type layers differ by more than that among themselves. Within one study, the difference between two contacts was 1.00 eV off, which is worse than the 0.42 eV of predicting none. AlGaN₂, BN, most compounds and interface energies are unchecked. That comparison came before the search was made to favour stoichiometric faces, and a rerun of most of its cases was still worse than predicting none. The calculated gaps of GaN and AlN are 3.15 and 5.61 eV, against a measured 3.43 (Liu et al., MRS Proceedings) and 6.02 (Physical Review B 82, 075208, 2010). So these values are this method's, and aren't known to be a real contact's.", "properties": {}}, "notes": ["with one cell, the barrier is that of the arrangement found, and another search could give a different one", "on this polar face the barrier is rough, as the potential's slope in the semiconductor's middle is followed in a straight line to the face", "every interface is clean and at 0 K; the search lets the outer 3 to 4 Å of each crystal mix, which for a reactive metal can take up most or all of the contact, as that may be only 11 Å thick", "the search is short and can miss the lowest arrangement, and the barriers have no image lowering or band bending", "the k-mesh is shifted to leave out the zone's centre, so states at a band's very edge aren't sampled; a negative barrier means that the Fermi level lies in the band, and its size is rough", "VASP supplied the band edges' small steps from the k-mesh to the true extrema, and the spin–orbit shift", "in choosing the cells, any more or less N than a stoichiometric face has was priced at whichever end of the semiconductor's range of chemical potentials favours it least", "the search could add or remove outer atoms, so the element that meets the contact needn't be the one that usually ends this face"], "caution": "Some of these results are doubtful; see the notes after them.", "electron_barrier_eV": 0.99, "hole_barrier_eV": 2.16, "hse06_band_gap_eV": 3.15, "interface_energy_J_per_m2": 0.57, "interface_energy_with_no_reservoir_J_per_m2": 1.18, "values_are": "means over the cells", "cells_without_a_result": 0, "barrier_standard_error_eV": 0.27, "barrier_standard_error_is": "from the 0.27 eV by which such a contact's cells usually scatter", "chemical_potentials_against_the_elements_eV": {"Ga": -0.65, "N": -0.65, "Nb": 0.03, "Pb": 0.03}, "cells": [{"contact_face": "(210)", "contact_strains_percent": [6.6, 3.2], "area_angstrom2": 70.4, "formula": "Ga64N72Nb38Pb11", "electron_barrier_eV": 0.99, "hole_barrier_eV": 2.16, "interface_energy_J_per_m2": 0.57, "rough_electron_barrier_at_the_opposite_face_eV": 0.61, "k_mesh": [6, 2, 1], "largest_force_eV_per_angstrom": 0.124, "relaxation_settled": true, "thickest_mixed_layer_angstrom": 1.5, "contact_atoms": 49, "contact_atoms_over_3.6_angstrom_from_the_semiconductors": 29, "structure_from_the_learned_potential": {"lattice_angstrom": [[4.783, 2.761, 0.0], [-6.377, 11.045, 0.0], [-1.37, -3.492, 36.123]], "species": ["Nb", "Nb", "Nb", "Pb", "Nb", "Nb", "Pb", "Pb", "Nb", "N", "Nb", "Nb", "Nb", "Nb", "N", "Nb", "N", "Nb", "Nb", "N", "N", "N", "N", "N", "Ga", "N", "Ga", "Ga", "Ga", "N", "N", "Ga", "Ga", "N", "N", "N", "N", "Ga", "N", "Ga", "Ga", "Ga", "Ga", "Ga", "Ga", "Ga", "Ga", "Ga", "N", "N", "N", "N", "N", "N", "N", "N", "Ga", "Ga", "Ga", "Ga", "Ga", "Ga", "Ga", "Ga", "N", "N", "N", "N", "N", "N", "N", "N", "Ga", "Ga", "Ga", "Ga", "Ga", "Ga", "Ga", "Ga", "N", "N", "N", "N", "N", "N", "N", "N", "Ga", "Ga", "Ga", "Ga", "Ga", "Ga", "Ga", "Ga", "N", "N", "N", "N", "N", "N", "N", "N", "Ga", "Ga", "Ga", "Ga", "Ga", "Ga", "Ga", "Ga", "N", "N", "N", "N", "N", "N", "N", "N", "Ga", "Ga", "Ga", "Ga", "Ga", "Ga", "Ga", "Ga", "N", "N", "N", "N", "N", "N", "N", "N", "Ga", "Ga", "Ga", "Ga", "Ga", "Ga", "Ga", "Ga", "N", "N", "N", "N", "N", "N", "N", "N", "Nb", "Nb", "Nb", "Nb", "Nb", "Pb", "Nb", "Pb", "Nb", "Nb", "Nb", "Pb", "Nb", "Nb", "Nb", "Pb", "Nb", "Nb", "Pb", "Nb", "Nb", "Nb", "Nb", "Pb", "Nb", "Nb", "Pb", "Nb", "Nb", "Nb", "Nb", "Pb", "Nb"], "cartesian_positions_angstrom": [[2.06, 1.348, -14.208], [-1.192, 10.082, -14.068], [-3.644, 8.828, -14.098], [0.623, 4.01, -14.388], [-0.763, 6.834, -14.058], [3.812, 4.217, -13.854], [1.281, 8.807, -13.025], [-3.119, 10.944, -12.048], [1.74, 5.521, -12.13], [3.353, 4.014, -11.842], [1.953, 2.537, -11.677], [-1.021, 5.331, -11.604], [-1.739, 8.339, -11.448], [-6.129, 10.98, -11.411], [0.57, 4.057, -11.279], [0.033, 10.977, -11.03], [2.481, 6.732, -10.668], [-0.683, 2.631, -10.6], [0.672, 7.525, -10.398], [-1.121, 12.255, -10.114], [-1.066, 6.585, -10.068], [-0.333, 9.281, -10.075], [0.99, 1.324, -10.144], [-3.112, 8.585, -10.058], [1.524, 0.91, -8.296], [1.632, 8.203, -7.66], [-1.505, 6.415, -8.169], [-1.558, 11.935, -8.218], [-3.17, 9.111, -8.195], [-1.467, 2.5, -8.73], [-3.213, 11.021, -7.702], [-0.057, 9.201, -8.094], [1.837, 6.219, -7.768], [0.057, 5.433, -7.448], [1.567, 2.701, -7.445], [-6.376, 10.996, -7.497], [-0.002, 11.018, -7.48], [3.166, 3.542, -7.987], [-1.591, 8.229, -7.451], [-0.199, 3.51, -7.58], [-4.789, 8.287, -5.523], [-3.188, 11.033, -5.609], [-3.199, 5.534, -5.527], [-1.606, 8.28, -5.509], [-1.609, 2.799, -5.522], [-0.003, 5.536, -5.447], [0.015, -0.015, -5.509], [1.632, 2.73, -5.437], [-1.613, 11.95, -4.914], [-4.764, 11.932, -4.902], [-0.003, 9.203, -4.906], [-3.196, 9.214, -4.911], [1.571, 6.477, -4.854], [-1.613, 6.438, -4.895], [3.212, 3.689, -4.886], [0.035, 3.686, -4.858], [-1.594, 11.965, -2.917], [-4.783, 11.965, -2.917], [0.0, 9.204, -2.917], [-3.188, 9.204, -2.917], [1.594, 6.443, -2.917], [-1.594, 6.443, -2.917], [3.188, 3.682, -2.917], [0.0, 3.682, -2.917], [-4.783, 8.284, -2.277], [-3.188, 11.045, -2.277], [-3.188, 5.522, -2.277], [-1.594, 8.284, -2.277], [-1.594, 2.761, -2.277], [0.0, 5.522, -2.277], [0.0, 0.0, -2.277], [1.594, 2.761, -2.277], [-4.783, 8.284, -0.32], [-3.188, 11.045, -0.32], [-3.188, 5.522, -0.32], [-1.594, 8.284, -0.32], [-1.594, 2.761, -0.32], [0.0, 5.522, -0.32], [0.0, 0.0, -0.32], [1.594, 2.761, -0.32], [-1.594, 11.965, 0.32], [-4.783, 11.965, 0.32], [0.0, 9.204, 0.32], [-3.188, 9.204, 0.32], [1.594, 6.443, 0.32], [-1.594, 6.443, 0.32], [3.188, 3.682, 0.32], [0.0, 3.682, 0.32], [-1.594, 11.965, 2.277], [-4.783, 11.965, 2.277], [0.0, 9.204, 2.277], [-3.188, 9.204, 2.277], [1.594, 6.443, 2.277], [-1.594, 6.443, 2.277], [3.188, 3.682, 2.277], [0.0, 3.682, 2.277], [-4.783, 8.284, 2.917], [-3.188, 11.045, 2.917], [-3.188, 5.522, 2.917], [-1.594, 8.284, 2.917], [-1.594, 2.761, 2.917], [0.0, 5.522, 2.917], [0.0, 0.0, 2.917], [1.594, 2.761, 2.917], [-4.778, 8.288, 4.865], [-3.189, 11.049, 4.861], [-3.186, 5.52, 4.867], [-1.59, 8.287, 4.865], [-1.598, 2.767, 4.87], [0.004, 5.523, 4.861], [-0.0, 0.006, 4.858], [1.59, 2.765, 4.868], [-1.595, 11.972, 5.494], [-4.786, 11.967, 5.509], [0.007, 9.205, 5.509], [-3.182, 9.209, 5.506], [1.588, 6.44, 5.533], [-1.588, 6.439, 5.507], [3.187, 3.686, 5.506], [-0.006, 3.689, 5.524], [-1.576, 6.431, 7.445], [-1.603, 11.983, 7.43], [3.189, 3.678, 7.445], [-0.008, 3.7, 7.473], [-3.176, 9.22, 7.452], [1.577, 6.438, 7.485], [0.014, 9.208, 7.452], [-4.79, 11.962, 7.455], [1.587, 2.773, 8.077], [-1.585, 8.266, 8.077], [-4.79, 8.304, 8.056], [-3.162, 5.524, 8.107], [3.181, 5.516, 8.113], [-3.179, 11.062, 8.094], [-1.608, 13.808, 8.112], [-0.011, 5.522, 8.192], [1.586, 2.695, 10.001], [-0.014, 11.07, 9.977], [-1.547, 8.262, 10.004], [3.168, 5.488, 10.033], [-3.147, 5.566, 10.044], [-3.218, 11.127, 10.046], [-6.347, 11.072, 10.073], [-0.027, 5.504, 10.177], [0.025, 9.233, 10.528], [-3.158, 9.222, 10.557], [1.577, 0.931, 10.672], [-0.008, 3.624, 10.715], [3.158, 3.644, 10.715], [1.589, 6.47, 10.698], [-1.581, 11.981, 10.751], [-1.588, 6.47, 10.869], [-3.071, 9.24, 12.571], [-0.02, 2.95, 12.679], [2.011, 6.447, 12.699], [2.74, 3.777, 12.733], [-1.116, 12.079, 12.79], [0.114, 9.317, 12.837], [-1.638, 6.881, 13.008], [-4.081, 11.762, 13.733], [0.026, 5.092, 14.403], [4.444, 2.607, 14.917], [-3.87, 8.554, 15.066], [3.09, 5.372, 15.216], [1.457, 7.981, 15.024], [-1.631, 10.157, 15.087], [1.314, 2.896, 15.567], [-1.335, 7.249, 16.13], [-3.927, 11.715, 16.787], [0.669, 9.272, 17.3], [-0.902, 11.985, 17.286], [-1.308, 4.496, 17.425], [1.067, 5.83, 17.4], [3.93, 3.604, 17.371], [-2.657, 9.499, 17.858], [1.16, 2.911, 18.485], [-1.433, 7.356, 19.156], [3.141, 5.047, 19.589], [1.577, 7.676, 19.7], [-5.104, 11.018, 19.562], [-2.749, 12.34, 19.565], [-0.032, 10.305, 19.674], [-0.146, 5.184, 20.165], [-2.759, 9.433, 20.932], [1.098, 2.944, 21.386]]}, "structure_relaxed_in_r2scan": {"lattice_angstrom": [[4.783, 2.761, 0.0], [-6.377, 11.045, 0.0], [-1.144, -3.429, 35.967]], "species": ["Nb", "Nb", "Nb", "Pb", "Nb", "Nb", "Pb", "Pb", "Nb", "N", "Nb", "Nb", "Nb", "Nb", "N", "Nb", "N", "Nb", "Nb", "N", "N", "N", "N", "N", "Ga", "N", "Ga", "Ga", "Ga", "N", "N", "Ga", "Ga", "N", "N", "N", "N", "Ga", "N", "Ga", "Ga", "Ga", "Ga", "Ga", "Ga", "Ga", "Ga", "Ga", "N", "N", "N", "N", "N", "N", "N", "N", "Ga", "Ga", "Ga", "Ga", "Ga", "Ga", "Ga", "Ga", "N", "N", "N", "N", "N", "N", "N", "N", "Ga", "Ga", "Ga", "Ga", "Ga", "Ga", "Ga", "Ga", "N", "N", "N", "N", "N", "N", "N", "N", "Ga", "Ga", "Ga", "Ga", "Ga", "Ga", "Ga", "Ga", "N", "N", "N", "N", "N", "N", "N", "N", "Ga", "Ga", "Ga", "Ga", "Ga", "Ga", "Ga", "Ga", "N", "N", "N", "N", "N", "N", "N", "N", "Ga", "Ga", "Ga", "Ga", "Ga", "Ga", "Ga", "Ga", "N", "N", "N", "N", "N", "N", "N", "N", "Ga", "Ga", "Ga", "Ga", "Ga", "Ga", "Ga", "Ga", "N", "N", "N", "N", "N", "N", "N", "N", "Nb", "Nb", "Nb", "Nb", "Nb", "Pb", "Nb", "Pb", "Nb", "Nb", "Nb", "Pb", "Nb", "Nb", "Nb", "Pb", "Nb", "Nb", "Pb", "Nb", "Nb", "Nb", "Nb", "Pb", "Nb", "Nb", "Pb", "Nb", "Nb", "Nb", "Nb", "Pb", "Nb"], "cartesian_positions_angstrom": [[1.949, 1.39, -14.149], [-1.379, 10.205, -14.026], [-3.782, 8.901, -14.014], [0.501, 4.034, -14.206], [-0.771, 6.814, -13.824], [3.612, 4.175, -13.739], [1.185, 8.928, -12.999], [-3.246, 11.029, -12.006], [1.65, 5.467, -11.948], [3.329, 4.069, -11.748], [1.896, 2.625, -11.392], [-1.237, 5.166, -11.483], [-1.95, 8.294, -11.397], [-6.223, 11.037, -11.226], [0.402, 4.011, -11.114], [-0.103, 10.967, -10.968], [2.183, 6.518, -10.116], [-0.856, 2.627, -10.279], [0.473, 7.582, -10.518], [-1.187, 12.265, -10.016], [-1.213, 6.578, -10.047], [-0.483, 9.285, -10.005], [0.969, 1.354, -9.999], [-3.249, 8.629, -9.984], [1.515, 0.951, -8.157], [1.578, 8.314, -7.574], [-1.567, 6.475, -8.142], [-1.588, 12.008, -8.132], [-3.214, 9.152, -8.14], [-1.563, 2.731, -7.427], [-3.216, 11.043, -7.614], [-0.104, 9.255, -8.056], [1.677, 6.426, -8.089], [0.036, 5.555, -7.471], [1.639, 2.735, -7.387], [-6.393, 11.042, -7.437], [-0.037, 11.057, -7.428], [3.17, 3.601, -8.226], [-1.629, 8.275, -7.415], [0.083, 3.687, -7.993], [-4.799, 8.292, -5.494], [-3.202, 11.045, -5.576], [-3.191, 5.532, -5.545], [-1.61, 8.282, -5.488], [-1.579, 2.745, -5.478], [0.012, 5.53, -5.504], [-0.005, -0.001, -5.512], [1.621, 2.753, -5.471], [-1.619, 11.959, -4.88], [-4.778, 11.951, -4.874], [0.003, 9.199, -4.878], [-3.2, 9.217, -4.879], [1.605, 6.458, -4.885], [-1.597, 6.433, -4.88], [3.202, 3.684, -4.844], [0.012, 3.687, -4.867], [-1.594, 11.965, -2.917], [-4.783, 11.965, -2.917], [0.0, 9.204, -2.917], [-3.188, 9.204, -2.917], [1.594, 6.443, -2.917], [-1.594, 6.443, -2.917], [3.188, 3.682, -2.917], [0.0, 3.682, -2.917], [-4.783, 8.284, -2.277], [-3.188, 11.045, -2.277], [-3.188, 5.522, -2.277], [-1.594, 8.284, -2.277], [-1.594, 2.761, -2.277], [0.0, 5.522, -2.277], [0.0, 0.0, -2.277], [1.594, 2.761, -2.277], [-4.783, 8.284, -0.32], [-3.188, 11.045, -0.32], [-3.188, 5.522, -0.32], [-1.594, 8.284, -0.32], [-1.594, 2.761, -0.32], [0.0, 5.522, -0.32], [0.0, 0.0, -0.32], [1.594, 2.761, -0.32], [-1.594, 11.965, 0.32], [-4.783, 11.965, 0.32], [0.0, 9.204, 0.32], [-3.188, 9.204, 0.32], [1.594, 6.443, 0.32], [-1.594, 6.443, 0.32], [3.188, 3.682, 0.32], [0.0, 3.682, 0.32], [-1.594, 11.965, 2.277], [-4.783, 11.965, 2.277], [0.0, 9.204, 2.277], [-3.188, 9.204, 2.277], [1.594, 6.443, 2.277], [-1.594, 6.443, 2.277], [3.188, 3.682, 2.277], [0.0, 3.682, 2.277], [-4.783, 8.284, 2.917], [-3.188, 11.045, 2.917], [-3.188, 5.522, 2.917], [-1.594, 8.284, 2.917], [-1.594, 2.761, 2.917], [0.0, 5.522, 2.917], [0.0, 0.0, 2.917], [1.594, 2.761, 2.917], [-4.779, 8.284, 4.878], [-3.193, 11.044, 4.867], [-3.187, 5.518, 4.876], [-1.592, 8.284, 4.876], [-1.599, 2.767, 4.875], [0.002, 5.523, 4.867], [-0.002, 0.002, 4.863], [1.588, 2.761, 4.873], [-1.601, 11.969, 5.49], [-4.787, 11.963, 5.504], [0.006, 9.201, 5.506], [-3.183, 9.21, 5.514], [1.587, 6.44, 5.526], [-1.588, 6.438, 5.506], [3.188, 3.684, 5.493], [-0.005, 3.689, 5.511], [-1.571, 6.426, 7.46], [-1.613, 11.974, 7.439], [3.19, 3.682, 7.44], [-0.01, 3.704, 7.467], [-3.183, 9.217, 7.479], [1.577, 6.435, 7.495], [0.011, 9.2, 7.463], [-4.793, 11.959, 7.457], [1.589, 2.77, 8.047], [-1.587, 8.262, 8.081], [-4.801, 8.294, 8.039], [-3.163, 5.524, 8.099], [3.186, 5.517, 8.084], [-3.195, 11.068, 8.12], [-1.608, 13.802, 8.094], [-0.005, 5.515, 8.188], [1.574, 2.734, 9.98], [-0.032, 11.064, 9.975], [-1.546, 8.245, 10.03], [3.199, 5.501, 10.023], [-3.141, 5.563, 10.052], [-3.235, 11.154, 10.102], [-6.38, 11.06, 10.066], [0.004, 5.475, 10.225], [0.026, 9.226, 10.521], [-3.181, 9.216, 10.529], [1.515, 0.972, 10.71], [-0.0, 3.591, 10.75], [3.147, 3.656, 10.684], [1.619, 6.477, 10.688], [-1.573, 11.983, 10.766], [-1.564, 6.45, 10.882], [-2.928, 9.296, 12.529], [0.268, 2.441, 12.674], [2.184, 6.535, 12.668], [2.745, 3.8, 12.721], [-0.921, 12.316, 12.808], [0.278, 9.527, 12.823], [-1.506, 7.0, 13.026], [-3.821, 11.761, 13.886], [0.173, 5.112, 14.344], [4.632, 2.67, 14.961], [-3.718, 8.789, 15.124], [3.2, 5.4, 15.143], [1.613, 8.035, 14.9], [-1.381, 10.245, 15.096], [1.395, 2.942, 15.508], [-1.195, 7.272, 16.09], [-3.774, 11.809, 16.838], [0.788, 9.301, 17.226], [-0.771, 12.067, 17.343], [-1.163, 4.491, 17.356], [1.197, 5.853, 17.339], [4.046, 3.702, 17.368], [-2.502, 9.552, 17.775], [1.288, 2.994, 18.471], [-1.295, 7.408, 19.092], [3.307, 5.098, 19.576], [1.718, 7.708, 19.662], [-5.028, 11.141, 19.59], [-2.639, 12.494, 19.572], [0.144, 10.383, 19.64], [-0.042, 5.243, 20.096], [-2.612, 9.575, 20.8], [1.206, 3.068, 21.422]]}}], "notes_on_the_results": {"notes": ["in cell 1 the two interfaces together hold much more N than the semiconductor's formula gives, as the search could add and remove atoms; a real contact with less N to draw on could have another barrier", "the search could add or remove atoms at the chemical potentials given, as if from a reservoir, and the interface energy includes what that gained; had the two crystals been their only source, with pure elements left over, the same cells would give 1.18 J/m², or less if those elements reacted in turn"]}, "run_times": ["structure search with the learned potential PET-MAD (185 atoms): 1,124 s on 16 vCPUs (AMD EPYC).", "r²SCAN relaxation in our DFT code (185 atoms): 844 s on 16 vCPUs (AMD EPYC).", "r²SCAN single point in our DFT code (185 atoms): 1,042 s on 16 vCPUs (AMD EPYC)."]}